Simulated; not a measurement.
{"material": "amorphous Ge₃₄Te₆₆", "family": "chalcogenide glasses", "design": {"Ge": 34, "As": 0, "Sb": 0, "Si": 0, "Ga": 0, "chalcogens": {"Te": 100}}, "nominal_atomic_percent": {"Ge": 34, "Te": 66.0}, "method": "A learned potential (a NEP fitted to r²SCAN-D3) cooled 16 melts of about 400 atoms from 1400 K at 0.5 K/ps in LAMMPS. The melts were cooled under 0.1 GPa, which was then released. The densities and neighbours are the potential's, at 300 K, over the 16 that stayed amorphous. The mean coordination counts an atom's neighbours, which lie within 1.18 times the sum of the covalent radii. The neighbours are counted in the same way. The rest are means over small cells, which the potential quenched faster. r²SCAN-D3 in the DFT code relaxed the atoms without spin, in a cell whose volume the potential had set, and HSE06 was run on the result. A gap lies between a cell's highest filled and lowest empty levels at Γ. The gap without tail states leaves about four orbitals per hundred atoms out of each band. The formation energy is from the elements' crystals, with no correction. The quench is many orders of magnitude faster than any real melt's, and the glass has no hydrogen or pores, so a deposited film may be denser or lighter. This composition may crystallise or unmix when it is really melted. In tests r²SCAN-D3 lowered the potential's resting cells by 20 to 75 meV/atom, so the potential's structures are approximate.", "check_against_measurements": {"summary": "This method's density was compared with 44 bulk chalcogenide glasses. It was 5% low on average and 12% low at worst, and a change between any two was off by 4.4% (root mean square). Between like glasses of one series it did no better than keeping the volume of an atom constant. The error follows the composition, for a reason that is unchecked. Ge–As–Se glasses with at most 25% Ge and at least 60% Se were 6 to 10% too light and GeS₂ 12%, while selenides with 33 to 40% Ge were within 2%, glasses with Ga within about 3%, and tellurides 0 to 5% too light. The number density is the same quantity over the known mean mass, so it has the same errors. No deposited film was compared, and nor was any gap, formation energy or coordination number.", "properties": {"density": {"bar": "met", "least_change_taken_as_resolved": "13%"}, "number density": {"bar": "met", "least_change_taken_as_resolved": "13%"}}}, "density_g_per_cm3": {"mean": 5.308, "standard_error": 0.009}, "atoms_per_nm3": {"mean": 29.35, "standard_error": 0.048}, "mean_coordination": {"mean": 2.797, "standard_error": 0.008}, "formation_energy_ev_per_atom": {"mean": 0.052, "standard_error": 0.002}, "r2scan_gap_ev": {"mean": 0.435, "standard_error": 0.055}, "r2scan_gap_without_tail_states_ev": {"mean": 0.895, "standard_error": 0.019}, "hse06_gap_ev": {"mean": 0.665, "standard_error": 0.065}, "hse06_gap_without_tail_states_ev": {"mean": 1.207, "standard_error": 0.025}, "each_glass_density_g_per_cm3": [5.278, 5.255, 5.259, 5.294, 5.368, 5.283, 5.327, 5.293, 5.287, 5.311, 5.316, 5.332, 5.29, 5.332, 5.378, 5.327], "neighbours": {"Ge": {"Ge": {"number": 0.299, "distance_angstrom": 2.548}, "Te": {"number": 3.497, "distance_angstrom": 2.697}}, "Te": {"Ge": {"number": 1.801, "distance_angstrom": 2.697}, "Te": {"number": 0.482, "distance_angstrom": 2.893}}}, "small_cells": {"asked": 6, "relaxed": 6, "with_hse06": 6, "whose_relaxation_ended_early": 0, "with_crystalline_order": 0}, "run_times": ["a learned potential's quench at 0.5 K/ps in LAMMPS, 4 melts to a run, 4 runs (400 atoms): 4,054 to 4,507 s each on 4 vCPUs (Intel Xeon).", "a learned potential's quench of 6 small cells in LAMMPS (80 atoms): 219 s on 4 vCPUs (AMD EPYC).", "r²SCAN-D3 relaxation, 6 runs (79 to 80 atoms): 255 to 1,025 s each on 16 vCPUs (AMD EPYC, Intel Xeon).", "r²SCAN-D3 single point, 6 runs (79 to 80 atoms): 9 to 16 s each on 16 vCPUs (AMD EPYC, Intel Xeon).", "HSE06 single point, 6 runs (79 to 80 atoms): 25 to 80 s each on 16 vCPUs (AMD EPYC, Intel Xeon)."]}